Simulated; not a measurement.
{"formula": "IrCuGe4", "space_group": "I4/mcm", "property": "Bader charges", "method": {"name": "r²SCAN, with Bader's analysis of the density", "program": "our DFT code", "known_error": "In our tests on over 100 crystals, our DFT code's and VASP's mean charges of an element differed by 0.01 e in the median, and by about 0.3 e at most, in perchlorates, where our DFT code's match a calculation with all the electrons."}, "notes": ["A Bader charge is not an oxidation state: in a salt it's usually smaller, and in an alloy it also counts how the atoms share the space.", "Our own script averages the atoms' charges, and gives any maximum of the density on a bond between two like atoms of a non-metal or metalloid to those atoms.", "Electrons between the atoms, as in an electride, count as an atom's unless the density has a maximum there.", "The values leave out spin–orbit coupling."], "structure": {"cell": {"a": 6.077, "c": 10.308}, "sites": [["Ir", "4a", 0, 0, 0.25], ["Cu", "4c", 0, 0, 0], ["Ge", "16l", 0.1482, 0.6482, 0.1308]], "relaxed_in": "r²SCAN", "starting_structure": "a calculated one from the Alexandria database"}, "values": {"mean_charges_e": {"Ir": -0.98, "Cu": 0.17, "Ge": 0.2}, "mean_basin_volumes_Å3": {"Ir": 18.8, "Cu": 11.9, "Ge": 16.1}}, "ground_state": {"method": "r²SCAN", "program": "our DFT code", "energy_above_hull_meV_per_atom": 111, "magnetic_order": "none"}, "run_times": {"this_property": ["Our DFT code, r²SCAN single point with Bader charges (12 atoms, 8×8×8 k-mesh): 86 s on 4 vCPUs (Intel Xeon)."]}}